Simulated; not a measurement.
{"formula": "Sr2Cu2SeSF2", "space_group": "P4mm", "property": "effective masses", "method": {"name": "r²SCAN without spin–orbit coupling or phonons, as the bare bands' conductivity masses, averaged over each edge's carriers at 300 K", "program": "The DFT code and BoltzTraP2 26.3.1", "known_error": "In our tests against HSE06 with spin–orbit coupling, r²SCAN's mean masses were 8% off for the electrons of 12 semiconductors and 13% off for the holes of nine, which were mostly too light."}, "notes": ["A carrier's mass is the harmonic mean over directions.", "The distance to the next band is the least at one k-point, among the states within 0.1 eV of the edge.", "Spin–orbit coupling splits a degenerate valence top, and can make the holes' density-of-states mass lighter.", "Values are capped at 50 mₑ. A heavier mass is only rough, and the interpolation's noise can make it far too light.", "The remaining notes are on the crystal's structure and ground state.", "r²SCAN puts Cu's and Ag's filled d levels too high, so such a compound's gap is typically 0.6 to 1.1 eV too narrow, and can close."], "structure": {"cell": {"a": 3.991, "c": 8.773}, "sites": [["Sr", "1a", 0, 0, 0], ["Sr", "1b", 0.5, 0.5, 0.3293], ["Cu", "2c", 0.5, 0, 0.6815], ["Se", "1a", 0, 0, 0.5036], ["S", "1b", 0.5, 0.5, 0.8316], ["F", "2c", 0.5, 0, 0.164]], "relaxed_in": "r²SCAN", "starting_structure": "a calculated one from the Open Quantum Materials Database"}, "values": {"electron_mass_mₑ": 0.34, "electron_masses_by_direction_mₑ": {"in the ab plane": 0.31, "along c": 0.44}, "electron_density_of_states_mass_mₑ": 0.34, "effective_density_of_conduction_states_at_300_K_per_cm3": 4.9e+18, "conduction_bottom_at": "Γ", "distance_to_the_next_conduction_band_eV": 0.55, "hole_mass_mₑ": 1.2, "hole_masses_by_direction_mₑ": {"in the ab plane": 0.78, "along c": "over 50"}, "hole_density_of_states_mass_mₑ": 4.3, "effective_density_of_valence_states_at_300_K_per_cm3": 2.2e+20, "valence_top_at": "Γ", "distance_to_the_next_valence_band_eV": 0.0}, "ground_state": {"method": "r²SCAN", "program": "dft", "energy_above_hull_meV_per_atom": 2, "magnetic_order": "none"}, "notes_on_the_results": {"notes": ["Holes, whose edge lies at Γ: 0.78 mₑ in the ab plane and 170 along c, with a harmonic mean of 1.17. Their density-of-states mass, with all bands and valleys, is 4.27 mₑ. Two bands meet at the edge."]}, "run_times": {"this_property": ["r²SCAN single point with band energies, 3 runs (8 atoms, 64 k-points): from 8 s (bands at 1 k-point) to 23 s (bands at 111 k-points) on 4 vCPUs (AMD EPYC), summing to 49 s.", "r²SCAN single point with band energies, 4 runs (8 atoms, 64 k-points): from 10 s (bands at 249 k-points) to 12 s (bands at 320 k-points) on 16 vCPUs (AMD EPYC), summing to 44 s.", "BoltzTraP2, band interpolation and Boltzmann transport (8 atoms, 3 bands, 632 irreducible k-points): 19 s on 4 vCPUs (Intel Xeon).", "Together these used 16 vCPU-minutes."]}}